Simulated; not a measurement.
{"material": "amorphous Zr₅₃N₃₂P₁₅", "family": "amorphous metals", "design": {"base": "Zr", "second": "N", "second_percent": 32, "third": "P", "third_percent": 15, "fourth": null, "fourth_percent": 0}, "nominal_atomic_percent": {"N": 32.0, "P": 15.0, "Zr": 53.0}, "method": "One cell of this glass, which learned potentials quenched from the melt and DFT then relaxed. One cell's values scatter about the glass's. Where there is nitrogen, springs keep its atoms from pairing while a cell is hot, so a real melt might lose that nitrogen as gas. So fast a quench leaves more disorder than a real glass has, and the composition may really crystallise or unmix. VASP then calculated the cells in r²SCAN at one k-point, without spin. A cell counts as relaxed if no force is over 0.15 eV/Å. For the moduli, our DFT code relaxed the atoms of this cell further, to a tolerance of 0.01 eV/Å, in r²SCAN at one k-point, at VASP's volume and with spin treated as in VASP. No atom moved by more than 0.02 Å. Our DFT code then relaxed the atoms again under each of six strains, at ±1%. A cell gives no moduli if an atom then moves by over 0.15 Å. One k-point is coarse for a metal, so a finer mesh could move the moduli either way. The moduli are Voigt's averages, an upper bound. Neighbours are counted within the mean of their solid-angle shells (but within 0.4 Å of the sum of their covalent radii for a pair with N, or of B or P with B, Si, P or Ge), and their means are over the atoms. The mean bond length averages each kind of bond's median. The formation energy is from the elements' crystals and molecules, whose runs had their own cutoff and k-meshes, with no correction.", "check_against_measurements": {"summary": "Against measurements on amorphous metals, this method's mean error, and its root-mean-square error in a change, were: density 3% high and 9% (31 cases); Young's modulus 9% low and 17% (58 cases, and 2 with no value). Over amorphous materials of all sorts, they were 1% high and 2% for 50 bond lengths, and 1% high and 13% for 53 coordination numbers. No formation energy or thermal conductivity was compared. Magnetisations were compared almost only for alloys rich in Fe, Co and Ni. The spins start parallel, so a dilute alloy can keep a moment here and really be no ferromagnet, as Co₄₅Y₅₅ did, with 0.12 T. Moduli for which DFT relaxed the atoms under strain, as here, weren't compared with measurements. In those that were, a learned potential proposed how the atoms shift, which relaxes them less fully, and so gives stiffer values. So this record's method is probably further below measured moduli, on average, than that comparison shows.", "properties": {"density": {"bar": "missed, with an error in a change of 9%, against a bar of 5.5% and 80% for predicting no change", "least_change_taken_as_resolved": "10%"}, "Young's modulus": {"bar": "unchecked", "least_change_taken_as_resolved": "22%"}}}, "atoms_in_the_cell": {"N": 33, "P": 15, "Zr": 54}, "density_g_per_cm3": 5.965, "youngs_modulus_gpa": 161.081, "mean_coordination": 8.902, "mean_bond_length_angstrom": 2.762, "formation_energy_ev_per_atom": -1.397, "bulk_modulus_gpa": 138.202, "shear_modulus_gpa": 61.682, "failures": [], "structure_from_the_learned_potential": {"cubic_cell_side_angstrom": 11.807, "positions_angstrom": {"N": [[0.304, 7.289, 10.228], [2.175, 4.995, 6.972], [1.123, 8.097, 4.628], [7.445, 2.113, 0.546], [11.651, 5.431, 3.426], [11.672, 10.905, 6.018], [6.638, 9.629, 4.728], [7.488, 7.588, 8.481], [2.952, 10.985, 5.718], [9.941, 9.214, 7.62], [8.96, 11.043, 3.851], [4.225, 8.388, 5.572], [9.023, 11.298, 0.777], [0.004, 0.057, 3.432], [9.884, 8.44, 1.814], [11.033, 6.483, 6.436], [4.599, 2.578, 0.563], [2.968, 11.564, 2.967], [8.351, 4.725, 6.352], [5.508, 5.948, 6.044], [3.237, 11.513, 8.681], [5.85, 1.286, 9.736], [4.446, 8.037, 11.373], [9.318, 2.018, 3.347], [7.162, 4.87, 0.214], [1.959, 2.406, 9.045], [0.167, 11.269, 9.071], [9.914, 9.317, 10.58], [8.224, 4.691, 3.251], [6.734, 9.979, 10.8], [3.827, 10.883, 11.798], [8.129, 7.27, 5.347], [8.808, 1.157, 6.326]], "P": [[2.734, 5.227, 11.635], [1.997, 2.946, 4.16], [1.763, 7.361, 1.374], [10.03, 4.987, 9.446], [5.473, 2.38, 6.312], [6.678, 7.781, 2.107], [4.44, 5.242, 2.863], [6.314, 10.53, 7.632], [0.077, 2.961, 0.641], [5.974, 1.306, 3.637], [11.072, 3.4, 5.337], [0.542, 10.941, 0.654], [5.159, 5.617, 9.426], [9.348, 1.573, 9.565], [1.74, 8.333, 7.736]], "Zr": [[1.326, 1.135, 2.31], [8.414, 8.763, 3.798], [7.537, 0.393, 11.11], [10.376, 3.731, 2.684], [2.599, 9.896, 1.521], [8.445, 9.208, 0.332], [5.418, 9.501, 0.662], [11.53, 7.554, 2.967], [7.196, 1.225, 7.997], [3.899, 4.356, 5.324], [6.627, 5.933, 4.169], [10.471, 10.594, 2.348], [3.802, 9.846, 7.331], [4.988, 11.195, 9.989], [11.252, 8.69, 5.983], [2.643, 2.654, 11.452], [2.867, 4.472, 9.067], [11.481, 8.506, 0.14], [3.722, 6.743, 7.074], [1.458, 11.694, 7.317], [9.016, 3.423, 11.499], [2.567, 7.581, 10.346], [6.435, 4.568, 7.343], [1.982, 11.376, 10.454], [7.689, 5.947, 10.134], [5.788, 3.163, 10.76], [8.106, 0.754, 2.276], [9.075, 6.642, 7.414], [11.508, 9.109, 9.114], [9.686, 5.717, 4.772], [5.723, 8.246, 9.594], [0.077, 5.468, 11.407], [3.954, 1.742, 8.437], [1.332, 10.459, 4.411], [5.263, 6.243, 0.44], [1.753, 4.79, 2.341], [4.587, 10.057, 4.21], [7.389, 11.496, 5.224], [0.955, 5.879, 5.283], [7.972, 2.96, 4.822], [8.383, 9.532, 9.005], [3.54, 1.081, 4.898], [0.377, 6.068, 8.291], [10.451, 0.853, 4.793], [3.071, 7.521, 3.829], [6.392, 8.184, 6.276], [10.503, 11.461, 10.905], [11.768, 2.768, 9.671], [9.58, 3.198, 7.427], [6.515, 3.558, 1.909], [1.304, 2.977, 6.849], [4.421, 0.691, 1.47], [8.633, 6.137, 1.535], [10.256, 11.612, 7.644]]}}, "structure_relaxed_by_dft": {"cubic_cell_side_angstrom": 11.767, "positions_angstrom": {"N": [[0.296, 7.252, 10.206], [2.178, 4.986, 6.96], [1.127, 8.035, 4.578], [7.436, 2.113, 0.51], [11.617, 5.352, 3.385], [11.606, 10.876, 6.002], [6.622, 9.607, 4.687], [7.399, 7.514, 8.363], [2.91, 10.974, 5.682], [9.883, 9.094, 7.589], [8.903, 11.012, 3.846], [4.218, 8.354, 5.53], [9.016, 11.261, 0.757], [0.006, 0.066, 3.439], [9.846, 8.45, 1.808], [11.04, 6.43, 6.354], [4.616, 2.594, 0.618], [2.994, 11.552, 2.988], [8.386, 4.697, 6.362], [5.487, 5.947, 6.036], [3.214, 11.484, 8.64], [5.853, 1.279, 9.692], [4.452, 7.987, 11.298], [9.241, 2.014, 3.327], [7.087, 4.823, 0.157], [1.999, 2.437, 9.09], [0.133, 11.256, 9.055], [9.888, 9.308, 10.558], [8.112, 4.666, 3.258], [6.724, 9.931, 10.727], [3.774, 10.82, 0.013], [8.078, 7.233, 5.285], [8.785, 1.108, 6.344]], "P": [[2.777, 5.185, 11.614], [2.036, 2.942, 4.207], [1.766, 7.32, 1.357], [10.028, 4.991, 9.382], [5.478, 2.441, 6.362], [6.643, 7.741, 2.101], [4.401, 5.231, 2.841], [6.318, 10.539, 7.622], [0.106, 2.993, 0.675], [5.947, 1.329, 3.596], [11.064, 3.333, 5.263], [0.532, 10.927, 0.679], [5.169, 5.574, 9.404], [9.352, 1.612, 9.545], [1.749, 8.348, 7.753]], "Zr": [[1.338, 1.138, 2.34], [8.388, 8.724, 3.77], [7.519, 0.38, 11.048], [10.284, 3.749, 2.617], [2.578, 9.848, 1.538], [8.404, 9.157, 0.332], [5.407, 9.445, 0.643], [11.48, 7.465, 2.932], [7.18, 1.292, 8.0], [3.975, 4.345, 5.313], [6.594, 5.949, 4.134], [10.424, 10.583, 2.332], [3.822, 9.822, 7.313], [4.958, 11.18, 9.992], [11.262, 8.596, 6.002], [2.636, 2.619, 11.415], [2.859, 4.494, 9.063], [11.427, 8.475, 0.16], [3.696, 6.749, 7.044], [1.429, 11.601, 7.326], [8.932, 3.477, 11.441], [2.542, 7.561, 10.343], [6.48, 4.635, 7.343], [1.979, 11.312, 10.45], [7.717, 6.007, 10.122], [5.789, 3.148, 10.748], [8.037, 0.736, 2.268], [9.085, 6.721, 7.34], [11.48, 9.042, 9.11], [9.646, 5.666, 4.729], [5.686, 8.234, 9.509], [0.086, 5.463, 11.358], [3.919, 1.744, 8.43], [1.305, 10.412, 4.401], [5.235, 6.218, 0.401], [1.765, 4.706, 2.34], [4.541, 10.05, 4.183], [7.267, 11.477, 5.218], [0.952, 5.774, 5.241], [7.924, 2.943, 4.81], [8.355, 9.439, 9.04], [3.619, 1.092, 4.892], [0.408, 6.076, 8.269], [10.339, 0.805, 4.771], [3.051, 7.508, 3.774], [6.339, 8.18, 6.253], [10.491, 11.436, 10.858], [11.744, 2.789, 9.62], [9.602, 3.165, 7.364], [6.436, 3.52, 1.909], [1.328, 2.977, 6.843], [4.406, 0.682, 1.455], [8.533, 6.087, 1.499], [10.16, 11.51, 7.632]]}}, "run_times": ["tight r²SCAN relaxation in our DFT code, 6 runs (98 to 102 atoms): 19 to 44 s each on 16 vCPUs (AMD EPYC).", "r²SCAN relaxations in our DFT code at a strain of each sign, 30 runs (98 to 102 atoms): 40 to 137 s each on 16 vCPUs (AMD EPYC, Intel Xeon)."]}